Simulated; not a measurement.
{"formula": "CaCo3Ge2", "space_group": "P6/mmm", "property": "electric field gradients and quadrupole couplings", "method": {"name": "r²SCAN", "program": "dft", "known_error": "In our tests on 74 crystals, none a known magnet or with a U, 83 quadrupole couplings lay typically 10% from the measured ones, but small ones can be far off, and in four salts with nearly degenerate d orbitals Fe's Mössbauer splittings were mostly 1.6 to 3 times too large."}, "notes": ["The gradients are for atoms at rest. Vzz is the tensor's principal value of largest size. A coupling is the size of eQVzz/h, for the isotope's tabulated quadrupole moment Q (Stone, IAEA, INDC(NDS)-0833, 2021).", "The gradients are those of the magnetic state, whose order, uneven filling of the orbitals or slight distortion can give a site a gradient or an asymmetry that the structure's symmetry forbids. Where it makes a site's atoms differ, the largest is given. An NQR line leaves out the hyperfine field of that order, which would split it.", "The remaining notes are on the crystal's structure and ground state.", "r²SCAN puts the magnetic metals Cr, Fe and Co too low in energy beside many of their compounds, so one that has been made can seem unstable, most of all where that element is among its competing phases.", "r²SCAN can give a metal moments that are too large, or that the real one lacks, and can choose the wrong order."], "caution": "Some of these results are doubtful; see the notes after them.", "values": {"sites": {"Ca": {"Vzz_1e21_V_per_m2": 0.19, "asymmetry": 0.0, "isotope": "43Ca", "quadrupole_coupling_size_MHz": 0.185, "highest_NQR_line_MHz": 0.04}, "Co": {"Vzz_1e21_V_per_m2": -6.02, "asymmetry": 0.55, "Vzz_axis": "along c", "isotope": "59Co", "quadrupole_coupling_size_MHz": 61.2, "highest_NQR_line_MHz": 12.7}, "Ge": {"Vzz_1e21_V_per_m2": -10.3, "asymmetry": 0.0, "isotope": "73Ge", "quadrupole_coupling_size_MHz": 49.0, "highest_NQR_line_MHz": 8.17}}}, "structure": {"cell": {"a": 5.254, "c": 3.703}, "sites": [["Ca", "1a", 0, 0, 0], ["Co", "3g", 0.5, 0, 0.5], ["Ge", "2c", "1/3", "2/3", 0]], "relaxed_in": "r²SCAN", "starting_structure": "a calculated one from the Alexandria database"}, "ground_state": {"method": "r²SCAN", "program": "dft", "energy_above_hull_meV_per_atom": 140, "magnetic_order": "antiferromagnetic"}, "notes_on_the_results": {"notes": ["By Löwdin's projections, Co's d orbitals hold 7.93 electrons, and dxy + dx²−y² − (dxz + dyz)/2 − dz² is −0.24, with z along the axis of Vzz. These counts move charge from anions to cations, so they compare only between sites with like neighbours, and to about 0.03 electron. A positive imbalance makes Vzz more positive, but uneven p orbitals, which aren't counted, often outweigh it.", "At Ca and Ge, a coarser mesh of k-points may change the gradient by up to a quarter, or by 0.04 × 10²¹ V/m² where it is small."]}, "run_times": {"this_property": ["r²SCAN single point with electric field gradients, 2 runs (12 atoms, spin-polarised): 18 s (700 k-points) and 28 s (1,296 k-points) on 16 vCPUs (Intel Xeon).", "r²SCAN single point (12 atoms, 700 k-points, spin-polarised): 37 s on 16 vCPUs (Intel Xeon).", "Together these used 22 vCPU-minutes."]}}